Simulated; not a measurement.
{"formula": "K3NdSi2O7", "space_group": "P6_3/mcm", "property": "relaxed structure and formation energy", "method": {"name": "r²SCAN", "program": "our DFT code", "known_error": "On compounds of trivalent lanthanides with 4f in the core in our tests, it missed measured volumes by 1.5% and five formation enthalpies by 0.1 eV per atom on average. Its competing phases and elements may have used any of our builds. Put on one zero, their energies agreed within 0.13 meV per atom in nine of ten, but about one magnetic run in fifty ended in another state."}, "notes": ["A learned potential took the relaxation's first steps, and DFT finished it. No distortion of lower symmetry was looked for, except any that an order of spins or orbitals brings, so the crystal may be unstable against one.", "The hull is built from a list of measured and predicted phases of these elements, in the same method. Most of those were relaxed by a learned potential and then loosely by DFT, which in a few left the potential's cell as it was.", "A label such as K1 counts that element's sites, in the structure's order.", "The formation energy is relative to bcc K, double hcp Nd, diamond Si and O₂ molecules.", "Nd is calculated as trivalent, with its 4f electrons held in the core, so their moment and levels are left out. Its PAW file is pslibrary's, regenerated with an added f projector that was set by agreement with VASP.", "Holding 4f in the core leaves false steps in formation energy from one lanthanide to the next. In our tests against measurement, and relative to La₂O₃, the sesquioxides in plain r²SCAN are bound too weakly by 0.4 eV for each Pr, 0.25 for Nd and 0.1 for Sm, and too strongly by up to 0.1 for Tb to Er and 0.2 for Tm. Gd's and Lu's, with 4f in the valence, are 0.15 and 0.2 too weak on that scale. The steps are smaller in alloys. The energy above the hull mostly cancels these steps. A frozen 4f shell overstates the lanthanides' contraction. In our r²SCAN tests against measured cells, insulators' volumes were typically 2% too large with Pr or Nd and 1 to 2% too small with Dy to Tm, against 0.5% too large with Y, La or Lu.", "The gap in r²SCAN is usually too narrow, but the 4f levels that are left out, above all Pr's and Tb's, can really lie inside a wide gap, and make the real one narrower still."], "caution": "Some of these results are doubtful; see the notes after them.", "values": {"formation_energy_eV_per_atom": -2.89, "energy_above_hull_meV_per_atom": 0, "band_gap_eV": 4.1, "gap_is_direct": true, "least_direct_gap_eV": 4.1, "density_g_per_cm3": 3.33, "volume_Å3_per_atom": 16.47, "magnetic_order_without_4f_moments": "none", "dimensions_of_bonding": 3, "is_polar": false, "nearest_neighbours_Å": {"Si–O": 1.62, "Nd–O": 2.34, "K–O": 2.77}, "neighbours": {"K1": "6 O at 2.77 Å", "K2": "9 O (6 at 2.95 and 3 at 3.08 Å)", "K3": "8 O at 2.81 to 3.06 Å [1 more O at 3.61 Å]", "Nd1": "6 O at 2.37 Å [NdO₆ trigonal prism]", "Nd2": "6 O at 2.34 Å [NdO₆ octahedron, angles 88 to 95°]", "Si": "4 O (3 at 1.62 and 1 at 1.67 Å) [SiO₄ tetrahedron]", "O1": "2 Si at 1.67 Å (137° apart) and 2 K at 3.08 Å", "O2": "1 Si at 1.62 Å, 1 Nd at 2.37 Å and 3 K (1 at 2.77 and 2 at 3.00 Å)", "O3": "1 Si at 1.62 Å, 1 Nd at 2.34 Å and 4 K at 2.81 to 3.06 Å"}, "shortest_distances_of_other_pairs_Å": {"Si–Si": 3.1, "K–Si": 3.39, "K–K": 3.56, "K–Nd": 3.61, "Nd–Si": 3.76}, "lowest_mixture_of_other_formulas": [{"formula": "K2SiO3", "space_group": "Cmce", "share_of_atoms": 0.513, "formation_energy_eV_per_atom": -2.538, "structure_is_by_analogy": true}, {"formula": "KNd9Si6O26", "space_group": "P3", "share_of_atoms": 0.359, "formation_energy_eV_per_atom": -3.479, "structure_is_from": "the Materials Project"}, {"formula": "K6Si2O7", "space_group": "P2_1/c", "share_of_atoms": 0.128, "formation_energy_eV_per_atom": -2.369, "structure_is_from": "the Materials Project"}], "energy_above_that_mixture_meV_per_atom": -36}, "structure": {"cell": {"a": 10.074, "c": 14.613}, "sites": [["K", "2b", 0, 0, 0], ["K", "4c", "1/3", "2/3", 0.25], ["K", "12k", 0.33, 0, 0.088], ["Nd", "2a", 0, 0, 0.25], ["Nd", "4d", "1/3", "2/3", 0], ["Si", "12k", 0.3398, 0, 0.6438], ["O", "6g", 0.6, 0, 0.25], ["O", "12k", 0.1789, 0, 0.6441], ["O", "24l", 0.1525, 0.4739, 0.5946]], "relaxed_in": "r²SCAN", "before_relaxation": {"source": "a calculated one from the Materials Project", "space_group": "P6_3/mcm", "cell": {"a": 10.07, "c": 14.598}, "sites": [["K", "2b", 0, 0, 0], ["K", "4c", "1/3", "2/3", 0.25], ["K", "12k", 0.3307, 0, 0.0888], ["Nd", "2a", 0, 0, 0.25], ["Nd", "4d", "1/3", "2/3", 0], ["Si", "12k", 0.3401, 0, 0.6438], ["O", "6g", 0.5993, 0, 0.25], ["O", "12k", 0.179, 0, 0.6445], ["O", "24l", 0.1528, 0.4741, 0.5946]]}}, "notes_on_the_results": {"notes": ["Through its 6 O, each Nd shares corners with 6 Si. Through its 4 O, Si shares corners with 3 Nd and 1 Si (Si–O–Si 137°). That count leaves out K.", "The K₂SiO₃ in the mixture lies 5 meV per atom below a measured form, which is in space group P2_1/c (COD 1530995).", "Learned potentials relaxed some other structures of this formula and put them higher, and DFT didn't calculate them, so one may still be lower. The nearest is in space group P6_3/mmc, and is estimated to lie about 10 meV per atom higher.", "The relaxed crystal is itself among the listed phases, one from the Materials Project, and the Materials Project or the COD lists a sample in its space group.", "No moments survive from a start with parallel spins.", "The band gap is direct, at Γ."]}, "run_times": {"relaxation_and_ground_state": ["The learned potential PET-OMat, first guess at the structure, which DFT may not use (78 atoms): 18 s on 4 vCPUs (Intel Xeon).", "Our DFT code, r²SCAN single point, 2 runs (78 atoms): 19 s (48 k-points) and 32 s (18 k-points, spin-polarised) on 16 vCPUs (AMD EPYC).", "Our DFT code, r²SCAN relaxation (78 atoms, 18 k-points, 5 steps): 31 s on 16 vCPUs (AMD EPYC).", "Our DFT code, r²SCAN single point with band energies, 2 runs (78 atoms, 18 k-points): 19 s (bands at 3 k-points) and 49 s (bands at 24 k-points) on 16 vCPUs (AMD EPYC).", "Together these used 41 vCPU-minutes."]}}